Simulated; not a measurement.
{"formula": "Bi2Te2Se", "space_group": "P2_1/m", "property": "band gap under pressure", "method": {"name": "r²SCAN+rVV10, from cells of slightly less and more volume with the shape and atoms relaxed, at 0 K", "program": "dft", "known_error": "In our tests of r²SCAN on nine mostly stiff crystals without moments, the gap's dE/d ln V was on average 1.0 eV from the measured one and its dE/dP 7 meV per GPa, though a soft crystal's error per GPa can be many times that."}, "notes": ["The values leave out spin–orbit coupling.", "The remaining notes are on the crystal's structure and ground state.", "The ground state's two gaps alone don't show whether spin–orbit coupling has inverted the bands.", "Without spin–orbit coupling, the gap in r²SCAN+rVV10 of a compound of Pb, Bi or Po can be far wider than the real one, as it is in PbTe and Bi₂Te₃.", "With spin–orbit coupling a gap in r²SCAN+rVV10 is usually too narrow, unless the bands are inverted, so it needn't be nearer the real one than the gap without."], "caution": "Some of these results are doubtful; see the notes after them.", "structure": {"cell": {"a": 6.26, "b": 4.349, "c": 12.386, "beta": 101.61}, "sites": [["Bi", "2e", 0.1125, 0.25, 0.1495], ["Bi", "2e", 0.2796, 0.25, 0.5878], ["Te", "2e", 0.6333, 0.25, 0.2397], ["Te", "2e", 0.8106, 0.25, 0.6152], ["Se", "2e", 0.7451, 0.25, 0.9628]], "relaxed_in": "r²SCAN+rVV10", "starting_structure": "a calculated one from the Alexandria database"}, "values": {"gap_slope_with_pressure_meV_per_GPa": null, "gap_slope_with_log_volume_eV": null, "least_direct_gap_slope_with_log_volume_eV": null, "hydrostatic_bulk_modulus_GPa": null}, "ground_state": {"method": "r²SCAN+rVV10", "program": "dft", "energy_above_hull_meV_per_atom": 95, "band_gap_eV": 0.43, "band_gap_with_spin_orbit_eV": 0.09, "magnetic_order": "none"}, "notes_on_the_results": {"notes": ["Under pressure the cell's shape doesn't follow smoothly, so the numbers that follow may be far off, and don't count as results. With 2% less and more volume (steps of 0.02 in ln V), and the shape and atoms relaxed, the pressure changes by +1.20 and −1.16 GPa, which is a bulk modulus of 58.8 GPa. Each 1% of volume changes a by −0.32%, b by 0.55% and c by 0.95%, and the angles too. The r²SCAN+rVV10 gap changes by +14 meV when squeezed and by +57 meV when stretched. Those make no single slope. The squeezed side alone gives a dE/d ln V of −0.70 eV and the stretched side 2.87, and neither counts as a result. The least direct gap changes by +103 meV when squeezed and by −83 meV when stretched. Those make no single slope. The squeezed side alone gives a dE/d ln V of −5.13 eV and the stretched side −4.15, and neither counts as a result.", "The remaining notes are on the crystal's structure and ground state.", "Started from a learned potential's guess instead, DFT relaxes the crystal into another form, with space group P2_1/m and 34.88 Å³ per atom, which is 52 meV per atom lower.", "The crystal lies 95 meV per atom above another structure of this formula, one from the Materials Project in space group R-3m."]}, "run_times": {"this_property": ["r²SCAN+rVV10 relaxation in a fixed cell, 9 runs (10 atoms, 120 k-points): from 22 s (6 steps) to 34 s (7 steps) on 16 vCPUs (AMD EPYC), summing to 4.0 min.", "r²SCAN+rVV10 single point with band energies, 3 runs (10 atoms, bands at 45 k-points): from 8 s to 11 s (both of those: 72 k-points) on 16 vCPUs (AMD EPYC), summing to 29 s.", "Together these used 72 vCPU-minutes."]}}